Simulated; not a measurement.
{"molecule": "VCl2", "what": "The cross section and rate for the ionisation of vanadium dichloride by electrons, with its polarisability, in the gas", "formula": "Cl2V", "about": "Each species is calculated as one molecule in vacuum, in its lowest form found. Molecules are chosen to fill series, and some have never been made.", "series": ["The ions of MCl2, in the gas", "The ions of VX2, in the gas", "The ions of VClₙ, in the gas"], "method": {"structure": "The lowest form found of the neutral, a quartet, from starts that the learned potential OrbMol-v2 proposed. It was relaxed in ωB97X-D3(BJ), in PySCF.", "cross_section": "The binary-encounter-Bethe (BEB) model of Kim and Rudd (Phys. Rev. A 50, 3954), a formula with no fitted constant, on the binding and kinetic energies of Hartree–Fock orbitals from PySCF 2.15.1. Those are in def2-TZVP. The level with the largest share (86%) of the orbital that ωB97X-D3(BJ)'s ion lacks is moved to ωB97M-V's vertical ionisation energy, as is any that lies above that, and the others keep Hartree–Fock's energies, which are often too deep. The rates depend strongly on those levels, so they're rougher than the peak. It's the total over all the ions that a collision gives, but leaves out excitation followed by autoionisation. Orbitals of like energies are listed together. Atoms beyond Ne have that basis uncontracted, and SBKJC core potentials, after Huo and Kim (Chem. Phys. Lett. 319, 576). Ionisation from those cores is left out.", "on_G₀W₀'s_levels": "The same sum, on ωB97X-D3(BJ)'s orbitals in that basis, with their binding energies from PySCF's G₀W₀ (density-fitted, by analytic continuation), and with no level moved. Each estimates a band of the photoelectron spectrum, without spin–orbit coupling, though beyond about 20 eV a real band often breaks up into satellites. Levels that DFT puts deeper than 40 eV only keep DFT's energies, and are marked so. A level's make-up is Löwdin's, in the free atoms' orbitals. Each spin has levels of its own, which only roughly stand for the ion's multiplets.", "dipole_and_polarisability": "ωB97M-V without its VV10 term, in PySCF, with all electrons in x2c-TZVPPall and diffuse functions. The polarisability is the electronic part alone, from the dipole in small static fields."}, "checks_against_measurements": ["On 1 measured peak cross section of a transition metal's compound, BEB on Hartree–Fock's levels is off by 0.30 Å² (2.0%), but that is too few to judge. BEB on G₀W₀'s levels is off by 9.7%.", "The rates, and the cross sections away from the peak, aren't checked.", "On 23 measured first photoelectron bands of transition metals' compounds (mostly closed shells), G₀W₀ is off by a mean of 0.25 eV (2.6%) and at most 0.7 eV, which passes the limit of 5% that was set beforehand. Their deeper levels aren't checked.", "On 16 measured polarisabilities (of hydrides, halides, three metallocenes and OsO4), ωB97M-V is off by a mean of 0.31 Å³ (3.6%), which passes the limit of 6% that was set beforehand, as do its trends. It had no case like this one, so this counts as unchecked."], "vertical_ionisation_energy_eV": {"ωB97M-V": 9.42, "PBE0-D3(BJ)": 9.31, "r²SCAN-D4": 9.18, "B2GP-PLYP-D3(BJ)": 9.4, "CCSD(T)": 9.46}, "Hartree–Fock_orbitals_[binding_eV,kinetic_eV,electrons]": [[11.6, 63.5, 1, "moved to the ionisation energy"], [12.3, 34.3, 2], [12.5, 22.3, 6], [12.9, 26.1, 2], [14.2, 25.3, 1], [14.6, 115.2, 2], [15.9, 69.6, 1], [28.8, 15.6, 4], [52.2, 74.0, 2], [53.4, 72.7, 1], [59.8, 74.4, 3], [85.8, 40.6, 1], [91.7, 40.8, 1]], "BEB_cross_section_Å²": {"10 eV": 0.0269, "12 eV": 0.126, "15 eV": 1.39, "20 eV": 3.83, "30 eV": 6.79, "50 eV": 9.09, "70 eV": 9.54, "100 eV": 9.25, "200 eV": 7.37, "500 eV": 4.36, "1000 eV": 2.66}, "its_peak": {"eV": 72, "Å²": 9.54}, "BEB_rate_coefficient_for_Maxwellian_electrons_m³_per_s": {"kT = 2 eV": {"value": 1.9e-16, "with_the_methods'_highest_and_lowest_ionisation_energies": [1.9e-16, 2e-16]}, "kT = 3 eV": {"value": 1.8e-15, "with_the_methods'_highest_and_lowest_ionisation_energies": [1.8e-15, 1.8e-15]}, "kT = 5 eV": {"value": 1.3e-14, "with_the_methods'_highest_and_lowest_ionisation_energies": [1.3e-14, 1.3e-14]}, "kT = 10 eV": {"value": 6.8e-14, "with_the_methods'_highest_and_lowest_ionisation_energies": [6.8e-14, 6.8e-14]}}, "on_G₀W₀'s_levels": {"G₀W₀_levels_[binding_eV,kinetic_eV,electrons,make-up]": [[9.7, 80.8, 1, "55% V 3d, 27% V 4s"], [10.3, 115.8, 2, "87% V 3d"], [11.9, 22.4, 4, "99% Cl 3p"], [12.3, 25.6, 4, "94% Cl 3p"], [12.3, 35.6, 2, "77% Cl 3p, 23% V 3d"], [13.6, 27.9, 1, "82% Cl 3p"], [14.0, 46.9, 1, "65% Cl 3p, 27% V 3d"], [24.4, 15.8, 4, "92% Cl 3s"], [47.2, 73.7, 2, "100% V 3p", "DFT's"], [48.4, 72.7, 1, "98% V 3p", "DFT's"], [50.9, 74.2, 3, "100% V 3p", "DFT's"], [75.3, 40.4, 1, "99% V 3s", "DFT's"], [78.4, 40.7, 1, "99% V 3s", "DFT's"]], "BEB_cross_section_Å²": {"10 eV": 0.0111, "12 eV": 0.181, "15 eV": 1.84, "20 eV": 4.47, "30 eV": 7.72, "50 eV": 10.2, "70 eV": 10.6, "100 eV": 10.3, "200 eV": 8.17, "500 eV": 4.83, "1000 eV": 2.94}, "its_peak": {"eV": 72, "Å²": 10.6}, "BEB_rate_coefficient_for_Maxwellian_electrons_m³_per_s": {"kT = 2 eV": 2.4e-16, "kT = 3 eV": 2.2e-15, "kT = 5 eV": 1.5e-14, "kT = 10 eV": 7.8e-14}, "agreement": "Its first level, at 9.69 eV, is 3% above ωB97M-V's vertical ionisation energy. Its peak is 11% above that on Hartree–Fock's levels, and its rate at kT = 3 eV is 25% above theirs."}, "in_ωB97M-V": {"dipole_moment_D": 0.0, "mean_polarisability_Å³": 8.92}, "atoms_in_ωB97X-D3(BJ)_Å": "V 0.000 0.000 0.000; Cl -1.012 1.140 1.592; Cl 1.010 -1.140 -1.594", "run_times": ["ωB97X-D3(BJ) relaxations of a neutral species, with its vibrations, and its single points in four functionals and with spin–orbit coupling, and its ions at that structure, its Hartree–Fock orbitals and its dipole in small fields, in PySCF (3 atoms): 413 s on 4 vCPUs (AMD EPYC).", "ωB97X-D3(BJ) single points of a neutral and its cation, with the neutral's Hartree–Fock orbitals and G0W0 levels, in PySCF (3 atoms): 48 s on 4 vCPUs (AMD EPYC)."]}